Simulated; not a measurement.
{"formula": "CuRhF6", "space_group": "R-3", "property": "magnetic ground state among collinear orders", "method": {"name": "r²SCAN", "program": "dft", "known_error": "On insulators without a U in our tests, it told rightly whether a magnet has a net moment or is an antiferromagnet in 124 of 135, missed measured ordered moments by 0.4 μB on average, and gave an order to 9 of 22 that really have none. Its competing phases and elements may have used one too. Put on one zero, their energies agreed within 0.13 meV per atom in nine of ten, but about one magnetic run in fifty ended in another state."}, "notes": ["The moments are spins alone, and a site's is that within a sphere whose radius is about 0.4 of its atom's shortest bond. That holds only a third to three quarters of a 4d or 5d ion's spin."], "caution": "Some of these results are doubtful; see the notes after them.", "structure": {"cell": {"a": 4.855, "c": 13.453}, "sites": [["Cu", "3a", 0, 0, 0], ["Rh", "3b", 0, 0, 0.5], ["F", "18f", -0.001, 0.3478, 0.25]], "relaxed_in": "r²SCAN", "starting_structure": "a calculated one from the Open Quantum Materials Database"}, "values": {"magnetic_order": "ferromagnetic", "kind_of_order_is_decided_in_this_method": true, "net_moment_μB_per_formula_unit": 2.0, "magnetisation_T": 0.25, "site_moments_μB": {"Cu": 0.99, "Rh": 0.35, "F": 0.1}, "list_of_orders": [{"order": "parallel spins", "energy_meV_per_magnetic_atom": 0}, {"order": "spins opposed in 1/6 of the Cu–Rh pairs at 3.59 Å, 1/3 of the Cu–Cu pairs at 4.86 Å and 1/3 at 5.29 Å", "energy_meV_per_magnetic_atom": 32}, {"order": "spins opposed in 2/3 of the Cu–Cu pairs at 4.86 Å and 2/3 at 5.29 Å (0.1 μB on Rh)", "energy_meV_per_magnetic_atom": 39}]}, "ground_state": {"method": "r²SCAN", "program": "dft", "energy_above_hull_meV_per_atom": 0}, "notes_on_the_results": {"notes": ["By their coarse meshes of k-points, the list's energies can be several meV off.", "This is the lowest state found from ten collinear starts. The list's distances and energies, per Cu, are from rougher runs with fewer k-points, on the structure relaxed from parallel spins. With the two compared states relaxed and with the full k-points, the best other state of short period lies 38 meV per Cu higher. An order that turns over less often, as with two layers up and two down, lies closer to parallel spins, at +32 meV per Cu in the rougher runs, but isn't counted as the best other state. The list leaves out further states, from +77 up.", "Without a U, the gap in r²SCAN of a compound with moments on an open d shell can be several times too narrow.", "The ground state leaves out spin–orbit coupling, which is strong on Rh, and can change or remove the moments, and with them the order and any gap."]}}